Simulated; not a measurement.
{"formula": "TlSrMnBr5", "space_group": "C2/c", "property": "Bader charges", "method": {"name": "r²SCAN+U+rVV10 (U = 1.7 eV on Mn), with Bader's analysis of the density", "program": "our DFT code", "known_error": "In our tests on over 100 crystals, our DFT code's and VASP's mean charges of an element differed by 0.01 e in the median, and by about 0.3 e at most, in perchlorates, where our DFT code's match a calculation with all the electrons."}, "notes": ["A Bader charge is not an oxidation state: in a salt it's usually smaller, and in an alloy it also counts how the atoms share the space.", "Our own script averages the atoms' charges, and gives any maximum of the density on a bond between two like atoms of a non-metal or metalloid to those atoms.", "The values leave out spin–orbit coupling.", "The remaining notes are on the crystal's structure and ground state.", "In our tests on five chlorides and bromides, the gap in r²SCAN with a U was up to 1.5 eV too narrow.", "With spin–orbit coupling a gap in r²SCAN+U+rVV10 is usually too narrow, so it needn't be nearer the real one than the gap without.", "r²SCAN+U+rVV10 can choose the wrong magnetic order, or give one to a crystal that really has none."], "caution": "The crystal's structure or ground state is in some doubt; see the notes after the results.", "values": {"mean_charges_e": {"Tl": 0.74, "Sr": 1.59, "Mn": 1.32, "Br": -0.73}, "mean_basin_volumes_Å3": {"Tl": 34.7, "Sr": 19.5, "Mn": 15.3, "Br": 43.0}}, "structure": {"cell": {"a": 9.415, "b": 12.825, "c": 10.271, "beta": 112.03}, "sites": [["Tl", "4e", 0, 0.3559, 0.25], ["Sr", "4a", 0, 0, 0], ["Mn", "4e", 0, 0.6798, 0.25], ["Br", "4e", 0, 0.109, 0.25], ["Br", "8f", 0.1364, 0.2089, 0.6326], ["Br", "8f", 0.1702, 0.4311, 0.952]], "relaxed_in": "r²SCAN+U+rVV10 (U = 1.7 eV on Mn)", "starting_structure": "a calculated one from the Alexandria database"}, "ground_state": {"method": "r²SCAN+U+rVV10", "program": "our DFT code", "energy_above_hull_meV_per_atom": 90, "magnetic_order": "antiferromagnetic", "kind_of_order_is_decided_in_this_method": false}, "notes_on_the_results": {"notes": ["The remaining notes are on the crystal's structure and ground state.", "The magnetic order is undecided, since the lowest states are too close to rank with confidence.", "The gap depends on the order: in r²SCAN+U+rVV10 and on the same k-points, another state, with a net moment of 5.0 μB per formula unit, has a gap that is 0.07 eV narrower."]}, "run_times": {"this_property": ["Our DFT code, r²SCAN+U+rVV10 single point with Bader charges (16 atoms, 84 k-points, spin-polarised): 67 s on 16 vCPUs (Intel Xeon)."]}}